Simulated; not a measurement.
{"material": "amorphous Hf₀.₆Sc₀.₄O₁.₈ on GaN", "family": "amorphous insulators on GaN and silicon carbide", "design": {"channel": "GaN", "host": "Hf", "guest": "Sc", "share": 0.4, "nitrogen": 0}, "what": "one cell of amorphous Hf₀.₆Sc₀.₄O₁.₈", "formula": "Hf21Sc14O63", "method": "Quenched from the melt with the learned potential PET-MAD, which also gave the vibrations, and relaxed with its cell in r²SCAN (our DFT code). The gap with vibrations is from one snapshot, so its difference from the gap at rest is noisy. A gap is at Γ. It passes over one filled level for every 20 anions, and up to as many empty ones that are spread over fewer than ten atoms. The optical permittivity is from r²SCAN in VASP.", "check_against_measurements": {"summary": "Barriers for holes were compared with 18 photoemission values from three groups, mostly of simple oxides on GaN. A change of insulator within one group's values was 0.63 eV off, against 1.03 eV for predicting no change, but among the metal oxides alone it was hardly better than predicting no change. Barriers for electrons failed the same check (1.6 eV off, no better than no change), and oxynitrides, the interface's own dipole and the other properties are unchecked.", "properties": {"barrier for holes": {"bar": "missed, with an error in a change of 0.63 eV, where 0.5 was allowed and predicting no change gives 1.03", "least_change_taken_as_resolved": "0.65 eV"}}, "failed": {"barrier for electrons": "an error in a change of 1.63 eV, against a bar of 0.50 and 1.60 for predicting no change"}}, "caveats": ["The hybrid's gaps of these glasses can miss those of real films by about 2 eV either way. Silica's is 9.9 eV against a measured 8.9 (Afanas'ev and Stesmans, 2000), and MgO's barriers on GaN are 2.3 eV for holes and 0.1 for electrons, against a measured 1.2 and 2.8 (Supardan and colleagues, 2019)."], "caution": "Some of these results are doubtful; see the notes after them.", "quench_ps": 13.8, "partly_crystallised": false, "density_g_cm3": 7.111, "optical_permittivity_zz": 4.174, "gap_ev": {"r2scan": 4.334, "hse06": 5.53, "dielectric_dependent_pbe0": 6.191, "dielectric_dependent_pbe0_with_vibrations": 5.945}, "cations": {"Hf": {"anions_around": 6.19, "median_bond_angstrom": 2.098}, "Sc": {"anions_around": 6.071, "median_bond_angstrom": 2.127}}, "largest_force_left_ev_angstrom": 0.046, "structure_from_learned_potential": {"lattice_angstrom": [[10.865, 0.0, 0.0], [0.0, 10.865, 0.0], [0.0, 0.0, 10.865]], "sites_fractional": [["O", 0.2092, 0.51, 0.0828], ["Hf", 0.0706, 0.838, 0.2421], ["Hf", 0.7745, 0.013, 0.7167], ["Hf", 0.8813, 0.6123, 0.3423], ["O", 0.8635, 0.3041, 0.5359], ["O", 0.9136, 0.1252, 0.7723], ["O", 0.9578, 0.6864, 0.1746], ["Hf", 0.1815, 0.6014, 0.6995], ["Hf", 0.1668, 0.4372, 0.4523], ["Sc", 0.8091, 0.7808, 0.0623], ["O", 0.0316, 0.6959, 0.6621], ["O", 0.2585, 0.6041, 0.5261], ["Hf", 0.4915, 0.4649, 0.4254], ["Sc", 0.5981, 0.5693, 0.1112], ["O", 0.6519, 0.7035, 0.9827], ["O", 0.6536, 0.1593, 0.0151], ["O", 0.958, 0.7689, 0.3877], ["O", 0.1772, 0.0285, 0.9387], ["Hf", 0.5926, 0.7846, 0.2926], ["O", 0.2419, 0.0469, 0.2683], ["Sc", 0.4273, 0.8708, 0.7401], ["Hf", 0.8628, 0.9267, 0.4423], ["O", 0.5638, 0.4376, 0.2588], ["O", 0.5719, 0.1178, 0.423], ["O", 0.0384, 0.8696, 0.8277], ["Sc", 0.9709, 0.0115, 0.9268], ["O", 0.6518, 0.4082, 0.7859], ["O", 0.3741, 0.1589, 0.9437], ["O", 0.4731, 0.7759, 0.5977], ["Hf", 0.7988, 0.4945, 0.8852], ["O", 0.9275, 0.9285, 0.1107], ["O", 0.8955, 0.6615, 0.9319], ["Sc", 0.6153, 0.3029, 0.1328], ["O", 0.7729, 0.5657, 0.4837], ["O", 0.4297, 0.9778, 0.1243], ["O", 0.483, 0.7145, 0.1551], ["Hf", 0.5402, 0.1404, 0.8714], ["O", 0.434, 0.2602, 0.7566], ["O", 0.107, 0.2601, 0.4711], ["O", 0.6711, 0.8942, 0.1457], ["O", 0.2139, 0.7547, 0.3113], ["Sc", 0.1973, 0.8351, 0.9101], ["O", 0.7512, 0.2443, 0.2361], ["O", 0.1153, 0.4348, 0.6358], ["O", 0.6287, 0.1292, 0.7027], ["Hf", 0.0548, 0.2919, 0.9974], ["O", 0.5661, 0.5321, 0.5968], ["O", 0.3832, 0.7771, 0.922], ["Hf", 0.7416, 0.199, 0.4167], ["O", 0.698, 0.838, 0.6929], ["O", 0.6258, 0.3277, 0.5057], ["Sc", 0.2816, 0.0925, 0.0843], ["O", 0.4393, 0.2206, 0.1919], ["O", 0.7291, 0.6574, 0.2267], ["O", 0.1938, 0.2613, 0.1089], ["O", 0.4499, 0.4654, 0.0391], ["O", 0.3887, 0.0458, 0.6934], ["O", 0.1443, 0.7848, 0.0761], ["Hf", 0.0072, 0.2625, 0.6622], ["O", 0.5432, 0.9571, 0.8722], ["O", 0.9124, 0.898, 0.6238], ["O", 0.0264, 0.9884, 0.3673], ["O", 0.3173, 0.438, 0.338], ["O", 0.1198, 0.2691, 0.8283], ["Hf", 0.5248, 0.8492, 0.0241], ["Sc", 0.4737, 0.4352, 0.7258], ["Hf", 0.7507, 0.4325, 0.6197], ["Sc", 0.792, 0.0732, 0.1379], ["O", 0.9368, 0.1644, 0.039], ["Hf", 0.1691, 0.0832, 0.4474], ["Sc", 0.2598, 0.1443, 0.7946], ["O", 0.8144, 0.9202, 0.8863], ["Hf", 0.6451, 0.7036, 0.5816], ["O", 0.3463, 0.136, 0.4577], ["Hf", 0.0588, 0.6081, 0.0387], ["O", 0.1261, 0.095, 0.6421], ["Hf", 0.4764, 0.1872, 0.5805], ["O", 0.7848, 0.0342, 0.3155], ["O", 0.5034, 0.6529, 0.3998], ["Hf", 0.4316, 0.0653, 0.3024], ["O", 0.9622, 0.4477, 0.0011], ["O", 0.8035, 0.0744, 0.5405], ["O", 0.3444, 0.5395, 0.7916], ["O", 0.8893, 0.3911, 0.757], ["O", 0.4553, 0.8886, 0.3632], ["O", 0.3964, 0.3608, 0.5546], ["Sc", 0.8799, 0.7604, 0.7645], ["O", 0.1573, 0.6411, 0.8865], ["O", 0.0243, 0.5006, 0.3613], ["O", 0.713, 0.8072, 0.4367], ["Sc", 0.3331, 0.3814, 0.1625], ["Sc", 0.0997, 0.8811, 0.6487], ["Hf", 0.3303, 0.7661, 0.449], ["O", 0.2521, 0.7993, 0.7252], ["O", 0.2238, 0.907, 0.5079], ["O", 0.7076, 0.4389, 0.035], ["O", 0.7692, 0.6078, 0.7203], ["Sc", 0.3368, 0.5926, 0.9658]]}, "structure_after_r2scan": {"lattice_angstrom": [[10.632, -0.368, -0.109], [-0.368, 10.816, 0.142], [-0.109, 0.142, 10.952]], "sites_fractional": [["O", 0.2021, 0.4945, 0.0792], ["Hf", 0.0923, 0.8599, 0.2425], ["Hf", 0.7612, 0.0052, 0.7209], ["Hf", 0.8819, 0.6225, 0.3471], ["O", 0.8562, 0.3127, 0.5402], ["O", 0.9076, 0.1206, 0.7786], ["O", 0.9573, 0.6852, 0.1782], ["Hf", 0.1757, 0.6032, 0.7062], ["Hf", 0.1597, 0.4407, 0.4574], ["Sc", 0.8189, 0.7828, 0.0672], ["O", 0.0201, 0.6884, 0.6721], ["O", 0.248, 0.6038, 0.5316], ["Hf", 0.4852, 0.4615, 0.4229], ["Sc", 0.5965, 0.5741, 0.1059], ["O", 0.6523, 0.715, 0.9831], ["O", 0.6723, 0.1715, 0.0212], ["O", 0.9624, 0.7842, 0.3876], ["O", 0.1901, 0.026, 0.9337], ["Hf", 0.5871, 0.7846, 0.2836], ["O", 0.2366, 0.0109, 0.25], ["Sc", 0.4467, 0.8731, 0.7327], ["Hf", 0.8616, 0.9319, 0.4438], ["O", 0.5433, 0.4355, 0.2514], ["O", 0.5668, 0.1072, 0.4292], ["O", 0.0407, 0.8708, 0.8267], ["Sc", 0.9801, 0.0138, 0.9266], ["O", 0.638, 0.3764, 0.7977], ["O", 0.4026, 0.1548, 0.9367], ["O", 0.4605, 0.7664, 0.592], ["Hf", 0.8031, 0.4825, 0.8903], ["O", 0.9427, 0.9347, 0.1125], ["O", 0.8966, 0.6565, 0.941], ["Sc", 0.6234, 0.3013, 0.1422], ["O", 0.7714, 0.5707, 0.4916], ["O", 0.4481, 0.9764, 0.1248], ["O", 0.4799, 0.7153, 0.1434], ["Hf", 0.5702, 0.178, 0.8616], ["O", 0.4251, 0.2527, 0.7444], ["O", 0.0946, 0.2597, 0.4812], ["O", 0.6866, 0.8988, 0.1439], ["O", 0.2089, 0.7407, 0.3085], ["Sc", 0.2037, 0.8354, 0.9066], ["O", 0.7612, 0.2558, 0.2488], ["O", 0.1076, 0.4325, 0.6414], ["O", 0.6327, 0.1398, 0.6871], ["Hf", 0.077, 0.304, 0.9962], ["O", 0.5622, 0.5234, 0.6015], ["O", 0.3952, 0.7914, 0.9109], ["Hf", 0.7404, 0.1977, 0.4242], ["O", 0.6659, 0.8323, 0.6994], ["O", 0.6165, 0.328, 0.4971], ["Sc", 0.3016, 0.0925, 0.0755], ["O", 0.4433, 0.2121, 0.19], ["O", 0.7237, 0.6612, 0.2318], ["O", 0.2126, 0.2504, 0.1059], ["O", 0.4452, 0.4694, 0.03], ["O", 0.383, 0.0362, 0.6751], ["O", 0.1509, 0.7888, 0.0751], ["Hf", 0.9992, 0.2618, 0.666], ["O", 0.5754, 0.9839, 0.8616], ["O", 0.895, 0.886, 0.6283], ["O", 0.0208, 0.01, 0.3622], ["O", 0.3066, 0.4378, 0.3386], ["O", 0.1285, 0.263, 0.8293], ["Hf", 0.5431, 0.8673, 0.0128], ["Sc", 0.4569, 0.4326, 0.7259], ["Hf", 0.7446, 0.4313, 0.6228], ["Sc", 0.8067, 0.0823, 0.1442], ["O", 0.9535, 0.1694, 0.0369], ["Hf", 0.1607, 0.0895, 0.4593], ["Sc", 0.2672, 0.1379, 0.7915], ["O", 0.8199, 0.908, 0.8885], ["Hf", 0.6329, 0.7016, 0.5748], ["O", 0.3392, 0.1453, 0.4346], ["Hf", 0.0581, 0.6095, 0.0494], ["O", 0.1235, 0.0858, 0.6434], ["Hf", 0.4694, 0.1858, 0.5727], ["O", 0.7773, 0.0397, 0.3203], ["O", 0.5069, 0.6479, 0.4017], ["Hf", 0.4287, 0.0546, 0.3005], ["O", 0.9628, 0.4426, 0.9978], ["O", 0.8141, 0.0756, 0.5468], ["O", 0.3402, 0.5416, 0.7953], ["O", 0.883, 0.3828, 0.7594], ["O", 0.4528, 0.8802, 0.3612], ["O", 0.3815, 0.3597, 0.553], ["Sc", 0.8734, 0.7556, 0.7761], ["O", 0.1569, 0.6416, 0.893], ["O", 0.0155, 0.5046, 0.3689], ["O", 0.707, 0.8101, 0.4352], ["Sc", 0.3428, 0.3825, 0.1675], ["Sc", 0.093, 0.8729, 0.6496], ["Hf", 0.3168, 0.7691, 0.4528], ["O", 0.2514, 0.7963, 0.719], ["O", 0.2071, 0.9041, 0.4978], ["O", 0.705, 0.4456, 0.0409], ["O", 0.761, 0.596, 0.7346], ["Sc", 0.338, 0.5991, 0.9674]]}, "notes_on_the_results": {"known_limit": "Against 12 measured cases on GaN and SiC, ten of this method's conduction edges were within about 0.8 eV, as often high as low. MgO's was about 3 eV too low, and that of an oxide of Al and Ti 1.5 eV too high. So a change in the barrier for electrons between insulators was no better than predicting none. "}, "run_times": ["r²SCAN and HSE06 on the channel's crystal in our DFT code (4 atoms): 11 s on 16 vCPUs (Intel Xeon).", "melt, quench and vibrations of the glass with PET-MAD, 6 runs (98 atoms): 1,134 to 1,281 s each on 4 vCPUs (Intel Xeon).", "r²SCAN relaxation of the glass in our DFT code, 6 runs (98 atoms): 154 to 332 s each on 16 vCPUs (AMD EPYC, Intel Xeon).", "levels of the glass in our DFT code, once with HSE06 and twice with dielectric-dependent PBE0, 6 runs (98 atoms): 350 to 711 s each on 16 vCPUs (AMD EPYC, Intel Xeon).", "melt and quench of the insulator on the channel with PET-MAD, 10 runs (289 atoms): 847 to 1,602 s each on 16 vCPUs (AMD EPYC, Intel Xeon).", "r²SCAN relaxation of the stack in our DFT code, 10 runs (379 atoms): 498 to 1,521 s each on 16 vCPUs (AMD EPYC)."]}